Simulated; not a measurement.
{"formula": "ScVCo2Sb2", "space_group": "Pmn2_1", "property": "lattice thermal conductivity", "of": {"temperature_K": 600}, "method": {"name": "the phonons' Boltzmann equation with three-phonon, four-phonon and isotope scattering, and wave-like tunnelling between branches, on forces from r²SCAN", "program": "The DFT code, phono3py 4.13 and FourPhonon 1.3, with our own scripts for the force constants", "known_error": "In our test of r²SCAN near 300 K on 44 crystals that are bonded in three dimensions, it lay typically 13% above single crystals' measured values and 50% above polycrystals', and one in ten was off by a factor of 2."}, "notes": ["The crystal is taken as perfectly ordered, and any mixing of its elements on one kind of site, as in a solid solution, would usually lower the conductivity, and greatly if their masses differ widely.", "The conductivity is a mean over directions, for the perfect lattice as it is at 0 K, whether or not that survives to this temperature.", "The force constants were fitted to the forces in 118 randomly displaced supercells, with Born charges found by perturbation theory with r²SCAN.", "The strongest bonds set the cubic forces' share, which says little of a loosely held atom.", "The carriers' medians are weighted by the heat that each mode carries, and that of the free path needn't be the product of the other two. These medians follow whichever modes still carry the heat, so more scattering can raise them.", "Branches are counted from the lowest at each wavevector.", "The phonons' mesh has 693 wavevectors, and a listed mode's share of the heat is that of all its equivalent wavevectors together. The modes nearest Γ also stand for the longer waves that the mesh misses, so their shares, and those of the lowest frequencies, depend on the mesh.", "Tunnelling between branches is in the conductivity, and is left out of the shares of the heat and of the medians.", "An element's sites are numbered in the order in which the structure lists them.", "Wavevectors q are in the reciprocal axes of the conventional cell.", "The values leave out spin–orbit coupling."], "caution": "The crystal's structure or ground state is in some doubt; see the notes after the results.", "structure": {"cell": {"a": 4.186, "b": 8.305, "c": 5.901}, "sites": [["Sc", "2a", 0, 0.1247, 0], ["V", "2a", 0, 0.6245, 0.0271], ["Co", "2a", 0, 0.3886, 0.2783], ["Co", "2a", 0, 0.8507, 0.2396], ["Sb", "2a", 0, 0.1278, 0.4988], ["Sb", "2a", 0, 0.6227, 0.5309]], "relaxed_in": "r²SCAN", "starting_structure": "a calculated one from the Open Quantum Materials Database"}, "values": {"conductivity_W_per_m_K": 5.3, "conductivity_by_axis_W_per_m_K": {"a": 5.6, "b": 4.5, "c": 5.7}, "isotopically_pure_conductivity_W_per_m_K": 5.3, "conductivity_in_100_nm_grains_W_per_m_K": 3.8, "conductivity_by_axis_within_one_100_nm_grain_W_per_m_K": {"a": 4.0, "b": 3.2, "c": 4.2}, "frequency_below_which_heat_is_carried_in_100_nm_grains_cm-1": {"50%": 81, "90%": 155}, "percent_of_heat_by_the_lowest_three_branches_in_100_nm_grains": 65, "lattice_thermal_diffusivity_mm2_per_s": 2.2, "isochoric_heat_capacity_MJ_per_m3_K": 2.37, "heat_carriers": {"median_free_path_nm": 30, "median_speed_km_per_s": 2.9, "median_lifetime_ps": 8.7, "percent_of_heat_capacity_that_carries_half_the_heat": 1.2}, "frequency_below_which_heat_is_carried_cm-1": {"50%": 69, "90%": 142}, "percent_of_heat_by_frequency_cm-1": {"0 to 25": 6, "25 to 50": 24, "50 to 75": 24, "75 to 100": 22, "100 to 125": 10, "125 to 150": 6, "150 to 175": 2, "175 to 200": 0, "200 to 225": 2, "over 225": 4}, "percent_of_heat_by_branch": {"1": 24, "2": 24, "3": 26, "4": 5, "5": 3, "6": 2, "7 to 36": 17}, "modes_that_carry_the_most_heat": [{"branch": 3, "at": "q = (1/11, 0, 1/9)", "equivalent_wavevectors": 4, "frequency_cm-1": 53, "speed_km_per_s": 5.3, "lifetime_ps": 24, "percent_of_heat": 2.6}, {"branch": 3, "at": "q = (1/11, 1/7, 1/9)", "equivalent_wavevectors": 8, "frequency_cm-1": 62, "speed_km_per_s": 5.3, "lifetime_ps": 14, "percent_of_heat": 2.6}, {"branch": 3, "at": "q = (1/11, 0, 0)", "equivalent_wavevectors": 2, "frequency_cm-1": 41, "speed_km_per_s": 5.5, "lifetime_ps": 30, "percent_of_heat": 2.3}, {"branch": 3, "at": "q = (0, 1/7, 1/9)", "equivalent_wavevectors": 4, "frequency_cm-1": 48, "speed_km_per_s": 5.4, "lifetime_ps": 20, "percent_of_heat": 2.1}, {"branch": 3, "at": "q = (1/11, 1/7, 0)", "equivalent_wavevectors": 4, "frequency_cm-1": 54, "speed_km_per_s": 5.7, "lifetime_ps": 14, "percent_of_heat": 1.8}, {"branch": 3, "at": "q = (0, 1/7, 0)", "equivalent_wavevectors": 2, "frequency_cm-1": 32, "speed_km_per_s": 5.5, "lifetime_ps": 31, "percent_of_heat": 1.7}, {"branch": 3, "at": "q = (0, 0, 1/9)", "equivalent_wavevectors": 2, "frequency_cm-1": 37, "speed_km_per_s": 5.8, "lifetime_ps": 23, "percent_of_heat": 1.6}, {"branch": 1, "at": "q = (0, 0, 1/9)", "equivalent_wavevectors": 2, "frequency_cm-1": 19, "speed_km_per_s": 2.9, "lifetime_ps": 84, "percent_of_heat": 1.5}], "heat_capacity_weighted_anharmonic_linewidth_percent_of_frequency": 1.1, "cubic_forces_at_classical_thermal_displacements_percent_of_harmonic": 19, "four_phonon_percent_of_heat_carrying_phonons_scattering": 7, "tunnelling_percent_of_conductivity": 5}, "ground_state": {"method": "r²SCAN", "program": "dft", "energy_above_hull_meV_per_atom": 0, "magnetic_order": "none"}, "notes_on_the_results": {"notes": ["The conductivity would be 7% higher without four-phonon scattering, and unchanged in the relaxation-time approximation.", "Our own correction for the longest sound waves, which phono3py's mesh samples poorly, gives 11% of the conductivity.", "The grains' walls are taken to scatter every phonon. The conductivity in grains includes 0.24 W/(m K) of tunnelling, which was calculated again with the walls' scattering added to the modes' widths. The values by axis within one grain include tunnelling.", "Tunnelling isn't calculated again for the mean values without four-phonon scattering and with one isotope of each element, but is held at 0.24 W/(m K).", "By the fitted force constants, the lowest optical mode at Γ is 94 cm⁻¹, moving the atoms mostly along c, with 64% of its kinetic energy on Sb (59% on Sb1), 20% on Sc and 14% on Co (10% on Co2); and the lowest mode of the waves that double the cell, at q = (0, 1/2, 0), is 57 cm⁻¹, moving the atoms mostly along c, with 56% of its kinetic energy on Sb (40% on Sb2 and 16% on Sb1), 24% on Co (18% on Co1) and 14% on V. A mode can be low because its atoms are heavy, so these shares needn't show which atom is held most loosely.", "A separate calculation of its harmonic spectrum, by frozen waves, found no imaginary mode at its own wavevectors.", "The remaining notes are on the crystal's structure and ground state.", "Without spin–orbit coupling, a narrow gap in r²SCAN of a compound of Sb, Te, Hg or Tl can be too wide as well as too narrow."]}, "run_times": {"this_property": ["Drawing of randomly displaced supercells: 4 s on 4 vCPUs (AMD EPYC).", "r²SCAN single point, 94 runs: from 12 s (48 atoms, 2×2×2 k-mesh) to 76 s (60 atoms, 3×3×3 k-mesh) on 16 vCPUs, summing to 36 min.", "r²SCAN single point, 28 runs (36 atoms): from 26 s (8 k-points) to 49 s (12 k-points) on 4 vCPUs (AMD EPYC), summing to 17 min.", "r²SCAN DFPT permittivity and Born charges with their ground state (12 atoms, 108 k-points, further k-points of its own for the field's response): 32 s on 16 vCPUs (AMD EPYC).", "phono3py and FourPhonon, phonon Boltzmann transport with three-phonon scattering and randomly sampled four-phonon processes, after a fit of force constants to given forces (12 atoms, 693 three-phonon q-points): 2.9 min on 16 vCPUs (Intel Xeon).", "Together these used 12 vCPU-hours."]}}